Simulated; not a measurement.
{"formula": "Sc8AgGa2", "space_group": "C2/m", "property": "orbital make-up of the electronic states", "method": {"name": "r²SCAN, with Löwdin's projections of the states", "program": "our DFT code", "known_error": "In our tests on 61 crystals, our DFT code and VASP agreed within 0.05 eV on a centre and 1 point on a share nine times in ten, but another choice of orbitals often changes a share by 10 to 60% of itself, and typically moves a centre by 0.1 eV, or by 0.3 for an early metal's d and 0.7 for a metal's p."}, "notes": ["Our DFT code projects the states on free atoms' orbitals, made orthogonal by Löwdin's method, and our own script averages over energy, so counts and shares are approximate.", "A shell's centre is the mean energy of the middle 80% of its filled states, over all its element's atoms, and its marks are the means around their 10% and 90% points. Its count includes its share of the bonds, so a formally empty shell has one too.", "Energies are from the Fermi level, and states are counted down to −12 eV, or −17 for Sc 3d, Ga 4s and Ga 4p. A shell may have gaps between its marks, so its centre is a mean and needn't be a level. Weight in a distant band can pull a mark far out, and the centre too.", "Densities of states are of both spins, and are converged to about 5%, except beside narrow peaks and in dips. Those at the Fermi level are averaged over about 0.1 eV, so beside a steep edge they take in its tail.", "The rest of the states lies in shells that aren't named, such as most elements' outer s, or in no orbital, as between the atoms. Most metals' empty p shells aren't projected on, so their neighbours' counts and shares take in part of that weight.", "The d shell of Sc is wide enough to take in part of the neighbours' states, so its weight in the filled states and at the Fermi level can be too high."], "caution": "The crystal's structure or ground state is in some doubt; see the notes after the results.", "values": {"filled_shells": {"Sc 3d": {"electrons_per_atom": 1.8, "centre_eV": -1.12, "lower_mark_eV": -3.7, "upper_mark_eV": -0.2}, "Ag 4d": {"electrons_per_atom": 9.7, "centre_eV": -5.51, "lower_mark_eV": -5.6, "upper_mark_eV": -5.4}, "Ga 4s": {"electrons_per_atom": 1.3, "centre_eV": -6.61, "lower_mark_eV": -7.4, "upper_mark_eV": -4.3}, "Ga 4p": {"electrons_per_atom": 2.9, "centre_eV": -2.03, "lower_mark_eV": -3.5, "upper_mark_eV": -0.8}}, "states_at_the_fermi_level_per_eV_per_atom": 0.64, "mean_states_per_eV_per_atom_in_ranges_from_the_fermi_level": {"−1.5 to 0 eV": 0.88, "−0.3 to 0 eV": 1.0, "0 to 0.3 eV": 0.8, "0 to 1.5 eV": 1.22}, "shares_at_the_fermi_level_percent": {"Sc 3d": 83, "Ga 4p": 4, "Ag 4d": 1, "the rest": 12}, "states_at_the_fermi_level_per_eV_per_atom_of_its_element": {"Sc 3d": 0.72, "Ag 4d": 0.068, "Ga 4s": 0.009, "Ga 4p": 0.13}}, "structure": {"cell": {"a": 17.139, "b": 4.605, "c": 6.367, "beta": 104.51}, "sites": [["Sc", "4i", 0.0933, 0, 0.4708], ["Sc", "4i", 0.1618, 0, 0.971], ["Sc", "4i", 0.2938, 0, 0.688], ["Sc", "4i", 0.4746, 0, 0.2344], ["Ag", "2a", 0, 0, 0], ["Ga", "4i", 0.3141, 0, 0.2664]], "relaxed_in": "r²SCAN", "starting_structure": "a calculated one from the Alexandria database"}, "ground_state": {"method": "r²SCAN", "program": "our DFT code", "energy_above_hull_meV_per_atom": 80, "magnetic_order": "antiferromagnetic"}, "notes_on_the_results": {"notes": ["Within 1.5 eV of the Fermi level the density of states, per eV and atom and averaged over about 0.1 eV, is highest (1.40) at +1.35 eV. Within 1.5 eV of the Fermi level it is lowest (0.49) at −0.75 eV.", "The remaining notes are on the crystal's structure and ground state.", "DFT often gives a metal weak moments that the real one lacks, so this one's may not be real."]}, "run_times": {"this_property": ["Our DFT code, r²SCAN single point with density of states (22 atoms, 144 k-points, 616-point k-mesh for the density of states, spin-polarised): 8.5 min on 16 vCPUs (AMD EPYC)."]}}